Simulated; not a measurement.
{"formula": "La5Ge3", "space_group": "P6_3/mcm", "property": "relaxed structure and ground state", "method": {"name": "PBE", "program": "VASP 6.6.1", "in_general": "The crystal is relaxed with density functional theory in VASP, a plane-wave PAW code, using PBE, a GGA functional, with spin. DFT starts from a learned potential's guess (PET-MAD or PET-OMat) where that lies near the starting structure, and from the starting structure too where the guess goes far. A few collinear magnetic orders are tried wherever a moment survives, and the relaxation keeps the starting symmetry unless such an order lowers it. All this is at 0 K, for perfectly ordered crystals, without zero-point energy, spin–orbit coupling, a Hubbard U or long-range dispersion forces. VASP gives the energies, forces and stresses, and our own optimiser moves the atoms and the cell, with the stress corrected for the finite cutoff."}, "structure": {"cell": {"a": 9.027, "c": 6.938}, "sites": [["La", "4d", "1/3", "2/3", 0], ["La", "6g", 0.2474, 0, 0.25], ["Ge", "6g", 0.6073, 0, 0.25]], "relaxed_in": "PBE", "starting_structure": "a calculated one from the Materials Project", "before_relaxation": {"space_group": "P6_3/mcm", "cell": {"a": 9.016, "c": 6.963}, "sites": [["La", "4d", "1/3", "2/3", 0], ["La", "6g", 0.2494, 0, 0.25], ["Ge", "6g", 0.6082, 0, 0.25]]}}, "values": {"volume_Å3_per_atom": 30.6, "density_g_per_cm3": 6.19, "formation_energy_eV_per_atom": -0.697, "band_gap_eV": 0.0, "magnetic_order": "none"}, "notes_on_the_results": {"notes": ["Relaxed La₅Ge₃: space group P6_3/mcm, 16 atoms in the primitive cell, 30.60 Å³ per atom, 6.19 g/cm³", "Neighbours: La1 has 6 Ge at 3.28 Å and 8 La (2 at 3.47 and 6 at 3.87 Å). La2 has 5 Ge (2 at 3.10, 1 at 3.25 and 2 at 3.71 Å) and 6 La at 3.87 Å. Ge has 9 La (7 at 3.10 to 3.28 and 2 at 3.71 Å). The shortest Ge–Ge distance is 3.97 Å.", "Formation energy: −0.697 eV per atom, from double hcp La (space group P6_3/mmc) and Ge (space group Fd-3m).", "Magnetism: no moments. No lower state came from starting with parallel or opposed spins.", "Band gap (PBE): none, so it is a metal. The density of states at the Fermi level, averaged over about 0.1 eV, is 1.28 per eV per atom."]}, "run_times": {"this_calculation": ["VASP, PBE single point, 10 runs: from 69 s (16 atoms, 12 k-points, spin-polarised, light settings) to 26 min (32 atoms, 48 k-points, spin-polarised, light settings) on 32 vCPUs, summing to 72 min.", "The learned potential PET-OMat, finite-difference Hessian to precondition DFT's relaxation (16 atoms): 7 s on 4 vCPUs (AMD EPYC).", "VASP, PBE relaxation (16 atoms, 80 k-points, 4 steps): 6.3 min on 32 vCPUs (AMD EPYC).", "VASP, PBE single point with band energies (16 atoms, 150 k-points, bands at 35 k-points): 8.5 min on 32 vCPUs (AMD EPYC).", "Together these used 46 vCPU-hours."]}}